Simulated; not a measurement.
{"formula": "Li8TaNb7O24", "space_group": "R3", "property": "spontaneous polarisation and its reversal", "method": {"name": "r²SCAN, by the Berry phase along a path from a relaxed non-polar structure, at 0 K", "program": "The DFT code, with our own scripts for that structure, the path, the branch and the barrier", "known_error": "In our tests on 22 ferroelectric phases, the polarisation at 0 K was typically 28% from the one measured at finite temperature and usually too high, by half or more in all five with barriers under 5 meV per atom. At worst it was 6.6 times the measured one in SrBi₂Ta₂O₉ and 3.5 times in Sn₂P₂S₆, or 1.9 and 2.3 times other published values, which we took up only after seeing those misses. No measurement tests the barrier or the field."}, "notes": ["The polarisation is the change from the reference, a non-polar structure halfway to the reversed crystal, on the one branch that the Berry phase follows over 7 points of a path from there to the crystal, which are interpolated and not relaxed. It is the charge that this route carries, and one that moves other atoms, or turns whole molecules, can give another size or the opposite sign.", "The reference was relaxed with its symmetry held, and is given with its own axes, origin and order of sites.", "The shifts of the crystal's sites run from the reference to the crystal, and are measured from the mean of the O atoms.", "The reference is the top of the path. Another route could be easier.", "The ideal field comes from the path's steepest slope of the energy against the polarisation, with the whole crystal turning over at once. Real crystals switch at far lower fields, by moving the walls between domains, if they don't break down first.", "Of five far references that were found, DFT was given only the two that a learned potential, PET-OMat, chose after relaxing each itself. No value here is the potential's.", "The values leave out spin–orbit coupling.", "The remaining notes are on the crystal's structure and ground state.", "In a wide-gap oxide of Ti, V, Nb, Ta, Mo or W, the gap in r²SCAN is typically 0 to 15% below the measured edge of absorption, by our tests."], "caution": "Some of these results are doubtful; see the notes after them.", "values": {"spontaneous_polarisation_μC_per_cm2": 80.6, "switching_barrier_upper_bound_meV_per_atom": 27.9, "polar_well_depth_upper_bound_meV_per_atom": 27.9, "ideal_switching_field_upper_bound_MV_per_cm": 10.7, "its_components_along_the_axes_μC_per_cm2": {"c": -80.6}, "quanta_between_branches_μC_per_cm2": {"c": 52.6}, "shifts_along_the_polarisation_Å": {"Li1": 0.32, "Li2": 1.11, "Li3": 1.13, "Li4": 0.31, "Ta": 0.23, "Nb1": 0.28, "Nb2": 0.27, "Nb3": 0.28, "O1": 0.03, "O2": -0.03, "O3": 0.03, "O4": -0.03, "O5": 0.03, "O6": -0.03, "O7": 0.04, "O8": -0.04}, "reference_band_gap_eV": 2.99, "reference_energy_above_the_crystal_meV_per_atom": 27.9, "reference_structure": {"space_group": "R-3", "cell": {"a": 10.333, "c": 13.741}, "sites": [["Li", "6c", 0, 0, 0.2228], ["Li", "18f", 0.0002, 0.5004, 0.7792], ["Ta", "3a", 0, 0, 0], ["Nb", "3b", 0, 0, 0.5], ["Nb", "9d", 0.5, 0, 0.5], ["Nb", "9e", 0.5, 0, 0], ["O", "18f", 0.0027, 0.1901, 0.2477], ["O", "18f", 0.0031, 0.6903, 0.2473], ["O", "18f", 0.0209, 0.164, 0.9144], ["O", "18f", 0.0233, 0.8539, 0.4191]]}}, "structure": {"cell": {"a": 10.274, "c": 13.874}, "sites": [["Li", "3a", 0, 0, 0], ["Li", "3a", 0, 0, 0.4978], ["Li", "9b", 0.0001, 0.4999, 0.4984], ["Li", "9b", 0.1666, 0.8326, 0.3323], ["Ta", "3a", 0, 0, 0.7836], ["Nb", "3a", 0, 0, 0.2802], ["Nb", "9b", 0.0021, 0.5017, 0.281], ["Nb", "9b", 0.1666, 0.8334, 0.1135], ["O", "9b", 0.0222, 0.1717, 0.2171], ["O", "9b", 0.022, 0.3508, 0.7168], ["O", "9b", 0.0225, 0.6721, 0.2174], ["O", "9b", 0.0237, 0.8515, 0.7173], ["O", "9b", 0.1494, 0.4777, 0.217], ["O", "9b", 0.1497, 0.6719, 0.7173], ["O", "9b", 0.1616, 0.0185, 0.8834], ["O", "9b", 0.1615, 0.1445, 0.3839]], "relaxed_in": "r²SCAN", "starting_structure": "an ordered model of a disordered alloy, made by putting other elements into a structure from the Materials Project or the Crystallography Open Database and relaxing it with the learned potential PET-OMat"}, "ground_state": {"method": "r²SCAN", "program": "dft", "energy_above_hull_meV_per_atom": 0, "magnetic_order": "none"}, "notes_on_the_results": {"notes": ["The path has a gap at every point that was calculated.", "Another reference, in space group R32, lies 361 meV per atom above the crystal. Its unrelaxed path's barrier is 361 meV per atom. By that route the polarisation would be 130 μC/cm² along +c, since other atoms end in other places, and so more or less charge is carried across the crystal.", "The search went on to far references, which take a large shear, or a shift of over 1.2 Å for some atom or 0.56 Å as a root mean square. Their paths' values are printed only for comparison, since a real crystal may well not switch by so long a route.", "A far one, in space group R-3m, lies 140 meV per atom above the crystal. Its unrelaxed path's barrier is 140 meV per atom, and it carries 80.6 μC/cm².", "A far one, in space group R-3, lies 27.9 meV per atom above the crystal. Its unrelaxed path's barrier is 536 meV per atom, and it carries 130 μC/cm²."]}, "run_times": {"this_property": ["r²SCAN relaxation, 8 runs (40 atoms): from 7 s (3×3×3 k-mesh, 2 steps) to 38 s (3×3×3 k-mesh, 20 steps) on 16 vCPUs (AMD EPYC), summing to 2.3 min.", "r²SCAN single point, 3 runs (40 atoms, 108 k-points): 7 to 18 s each on 16 vCPUs (AMD EPYC), summing to 34 s.", "r²SCAN single point with band energies, 10 runs (40 atoms, 3×3×3 k-mesh): from 6 s (bands at 18 k-points) to 20 s (bands at 69 k-points) on 16 vCPUs (AMD EPYC), summing to 2.2 min.", "r²SCAN single point with band energies (40 atoms, 3×3×3 k-mesh, bands at 3 k-points): 8 s on 4 vCPUs (AMD EPYC).", "r²SCAN single point with Berry-phase polarisation, 32 runs (40 atoms, 4×4×4 k-mesh): 36 s to 2.1 min each on 16 vCPUs (AMD EPYC), summing to 36 min.", "r²SCAN single point with Berry-phase polarisation (40 atoms, 4×4×4 k-mesh): 2.1 min on 4 vCPUs (AMD EPYC).", "The learned potential PET-OMat, screening of polarisation-switching paths (40 atoms, 5 paths): 68 s on 4 vCPUs (Intel Xeon).", "Together these used 11 vCPU-hours."]}}